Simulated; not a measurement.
{"formula": "CaInF5", "space_group": "C2/c", "property": "point defect", "of": {"defect": "interstitial In"}, "method": {"name": "r²SCAN supercell at one k-point, searched from several starting structures in PBEsol, corrected for its size, and set against HSE06's band edges", "program": "VASP 6.6.1, with our DFT code for the band edges and the permittivity, and pydefect 0.10.1 for the correction"}, "notes": ["Charges from +3 to −1 were calculated, in a supercell of 70 atoms whose images lie 10.4 Å apart. There, at one mean-value k-point, away from Γ, VASP relaxed eleven defect structures with PBEsol, and then, with r²SCAN, the best at each charge that the defect held. A relaxation stops, often at its first step in the second functional, once it is predicted to gain under 4 meV more in the first or 8 meV in the second, and that gain is counted. One that runs out of steps may have up to 50 meV left. The size correction (after Kumagai and Oba) uses a static permittivity of 4.7 to 9.2 by axis.", "Each charge's spin was chosen at a k-point that splits degenerate levels, and in PBEsol unless another came close there, so a higher one may be the true one. Only its likeliest places were calculated, so a lower one may have been missed. Only the nearest neighbours are listed, so longer bonds may be left out.", "The remaining notes are on the crystal's structure and ground state.", "The gap of a halide in r²SCAN is typically 25 to 35% too narrow, by our tests."], "caution": "Some of these results are doubtful; see the notes after them.", "structure": {"cell": {"a": 9.325, "b": 6.735, "c": 7.945, "beta": 115.2}, "sites": [["Ca", "4e", 0, 0.4613, 0.25], ["In", "4a", 0, 0, 0], ["F", "4e", 0, 0.1044, 0.25], ["F", "8f", 0.0122, 0.3052, 0.9661], ["F", "8f", 0.2397, 0.025, 0.6255]], "relaxed_in": "r²SCAN", "starting_structure": "a calculated one, made by putting other elements into a structure from the Materials Project or the Crystallography Open Database and relaxing it with the learned potential PET-OMat"}, "values": {"stable_charges": null, "transition_levels": null, "formation_energy_with_fermi_level_at_valence_band_top_eV": null, "formation_energy_with_fermi_level_in_mid_gap_eV": null}, "ground_state": {"method": "r²SCAN", "program": "our DFT code", "energy_above_hull_meV_per_atom": 32, "magnetic_order": "none"}, "notes_on_the_results": {"notes": ["The band edges are HSE06's, by our DFT code, 7.4 eV apart. Aligned by the mean electrostatic potential, HSE06's valence-band top lies 1.06 eV below r²SCAN's, and its conduction-band bottom 0.37 eV above r²SCAN's, whose gap is 5.95 eV with the supercell's settings. Unless it is said below, a deep level stays put while those edges move, so its depth changes by that edge's shift.", "The defect's levels aren't settled, since at a charge of −1 the whole cell rearranged. Started from the same rearrangement, the perfect supercell gains nothing that matters in PBEsol, so the rearrangement is the defect's own, and reaches too far for this cell.", "The study goes on without counting those runs of the defect, so none of the numbers below is settled. That leaves no calculated state at a charge of −1, though one there may be stable. It may lie far lower, so any formation energy below may be far too high, and any charge beyond those that were calculated is a guess. As the Fermi level rises through the gap, the defect's charge goes from +3 to +1, then 0. (+3/+1) lies 4.18 eV above the valence-band top and 3.19 eV below the conduction-band bottom. It takes more than one electron at once (negative U), and there the charge +2 lies 0.20 eV higher. (+1/0) lies 6.30 eV above the valence-band top and 1.07 eV below the conduction-band bottom.", "At a charge of +3, it has 7 F at 2.10 to 2.32 Å. At a charge of +1, it has 5 F at 2.31 to 2.65 Å. At a charge of 0, with one unpaired electron and 32% of the atoms' spin on one In, it has 4 F at 2.35 to 2.48 Å, and one F atom has moved 1.5 Å off its site.", "Formation energy, not settled: −0.97 eV with the Fermi level in mid-gap (−12.03 eV at the valence-band top and 2.63 eV at the conduction-band bottom), under the conditions of growth that favour the defect most, with a chemical potential, counted from the element at 0 K, of −0.05 eV for In, in equilibrium with solid InF₃ from the Materials Project and solid InF₂ from Alexandria. Under the conditions that favour it least, it costs 7.90 eV more. Where the energy is below zero, the defect would form until it had moved the Fermi level. These energies put the crystal 32 meV per atom above its competing phases of other formulas, so it is taken as level with them, which narrows the chemical potentials' range or fixes them.", "At a charge of +1 the defect can capture a hole from the valence-band top, which frees 3.98 eV. Its luminescence isn't settled, since its levels aren't, so these numbers are only for information. The atoms then move, by 5.6 amu^½ Å in mass-weighted distance, and give 2.04 eV to phonons, so the emission peaks at 1.94 eV. Of that relaxation, 0.67 eV is the correction for the cell's size, mostly for the ions' polarisation beyond it. The motion and its forces are only those within the cell. By the forces that set off that motion, the phonons' mean energy is 37 meV, and so the Huang–Rhys factor is 56. That makes the band 0.64 eV wide at half its height in the cold, and 0.82 eV at 300 K. The two states' parabolas cross 0.46 eV up, which is the classical barrier to capture without light. Any error in HSE06's gap passes into these energies. This capture is at the level (+2/+1), 3.98 eV above the valence-band top and 3.39 eV below the conduction-band bottom. That isn't among the levels above, since the state at a charge of +2 misses being stable by 0.20 eV where it comes nearest. In that state, with one unpaired electron and 55% of the atoms' spin on one In, it has 7 F at 2.23 to 2.67 Å.", "At a charge of −1 at least one starting structure didn't settle, or rearranged the whole cell, and is left out.", "These further numbers aren't settled. A state at a charge of −1 isn't counted, since the whole cell rearranged. If it is counted, then by r²SCAN's own states, at +3, +2, +1, 0 and −1, (+1/−1) lies 1.69 eV below the conduction-band bottom.", "Another form of this crystal is 1 meV per atom lower, so this one may be unstable to a distortion that this supercell can't hold."], "on_the_method": {"known_error": "This sort of defect wasn't checked systematically, but donors' levels deeper than 0.1 eV were 0.4 eV from measured ones on average, and anion vacancies' 0.6 eV; formation energies were 0.5 eV off for Schottky and Frenkel pairs, nearly all in halides, and a like calculation of neutral oxygen vacancies was 0.8 eV off."}}, "run_times": {"this_property": ["Our DFT code, r²SCAN single point (14 atoms, 48 k-points): 11 s on 4 vCPUs (Intel Xeon).", "Our DFT code, HSE06 single point with band energies (14 atoms, 30 k-points, bands at 2 k-points): 34 s on 16 vCPUs (AMD EPYC).", "Our DFT code, r²SCAN single point with band energies (14 atoms, 98 k-points, bands at 4 k-points): 17 s on 4 vCPUs (Intel Xeon).", "Our DFT code, r²SCAN DFPT Γ-point phonons, permittivity and Born charges with their ground state (14 atoms, 48 k-points, further k-points of its own for the field's response): 26 s on 16 vCPUs (AMD EPYC).", "pydefect, finite-size charge corrections, 16 runs: 2 s each on 4 vCPUs (Intel Xeon), summing to 32 s.", "Its runs, timed or not, include those on the perfect crystal, and any on an element, but not those behind its hull of competing phases."]}}